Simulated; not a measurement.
{"formula": "Rb2SeCl4", "space_group": "I4/mmm", "property": "electric field gradients and quadrupole couplings", "method": {"name": "r²SCAN+rVV10", "program": "dft", "known_error": "In our tests on 74 crystals, 83 quadrupole couplings of various elements lay typically 10% from the measured ones, and within 25% four times in five, though small ones can be far off."}, "notes": ["The gradients are for atoms at rest. Vzz is the tensor's principal value of largest size. A coupling is the size of eQVzz/h, for the isotope's tabulated quadrupole moment Q (Stone, IAEA, INDC(NDS)-0833, 2021).", "The remaining notes are on the crystal's structure and ground state.", "The gap of a halide in r²SCAN+rVV10 is typically 25 to 35% too narrow, by our tests."], "structure": {"cell": {"a": 7.21, "c": 8.588}, "sites": [["Rb", "4d", 0, 0.5, 0.25], ["Se", "2a", 0, 0, 0], ["Cl", "8h", 0.2415, 0.2415, 0]], "relaxed_in": "r²SCAN+rVV10", "starting_structure": "a calculated one from the Alexandria database"}, "values": {"sites": {"Rb": {"Vzz_1e21_V_per_m2": -1.1, "asymmetry": 0.0, "isotope": "87Rb", "quadrupole_coupling_size_MHz": 3.55, "highest_NQR_line_MHz": 1.78}, "Se": {"Vzz_1e21_V_per_m2": -108, "asymmetry": 0.0}, "Cl": {"Vzz_1e21_V_per_m2": 17.7, "asymmetry": 0.08, "Vzz_axis": "at right angles to c (towards a neighbouring Se)", "isotope": "35Cl", "quadrupole_coupling_size_MHz": 35.0, "highest_NQR_line_MHz": 17.5}}}, "ground_state": {"method": "r²SCAN+rVV10", "program": "dft", "energy_above_hull_meV_per_atom": 44, "magnetic_order": "none"}, "notes_on_the_results": {"notes": ["Among the atoms of Cl, Vzz lies along 2 different directions.", "By Löwdin's projections, Cl's p orbital along the axis of Vzz holds 1.60 electrons, and the two across it 1.95 each on average. These counts move charge from anions to cations, so they compare only between sites with like neighbours, and to about 0.03 electron. In our tests such counts followed large changes of a gradient, but not always those of about 10%."]}, "run_times": {"this_property": ["r²SCAN+rVV10 single point with electric field gradients (7 atoms, 192 k-points): 12 s on 4 vCPUs (AMD EPYC).", "r²SCAN+rVV10 single point (7 atoms, 192 k-points): 16 s on 4 vCPUs (Intel Xeon).", "Together these used 1.9 vCPU-minutes."]}}